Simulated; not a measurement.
{"formula": "SrTaRh2", "space_group": "P4/mmm", "property": "orbital make-up of the electronic states", "method": {"name": "r²SCAN, with Löwdin's projections of the states", "program": "our DFT code", "known_error": "In our tests on 61 crystals, our DFT code and VASP agreed within 0.05 eV on a centre and 1 point on a share nine times in ten, but another choice of orbitals often changes a share by 10 to 60% of itself, and typically moves a centre by 0.1 eV, or by 0.3 for an early metal's d and 0.7 for a metal's p."}, "notes": ["Our DFT code projects the states on free atoms' orbitals, made orthogonal by Löwdin's method, and our own script averages over energy, so counts and shares are approximate.", "A shell's centre is the mean energy of the middle 80% of its filled states, over all its element's atoms, and its marks are the means around their 10% and 90% points. Its count includes its share of the bonds, so a formally empty shell has one too.", "Energies are from the Fermi level, and states are counted down to −12 eV, or −17 for Ta 5d. A shell may have gaps between its marks, so its centre is a mean and needn't be a level. Weight in a distant band can pull a mark far out, and the centre too.", "Densities of states are of both spins, and are converged to about 5%, except beside narrow peaks and in dips. Those at the Fermi level are averaged over about 0.1 eV, so beside a steep edge they take in its tail.", "The rest of the states lies in shells that aren't named, such as most elements' outer s, or in no orbital, as between the atoms. Most metals' empty p shells aren't projected on, so their neighbours' counts and shares take in part of that weight.", "The empty d shell of Sr is projected on for the shares, and not for the counts.", "The d shell of Sr is wide enough to take in part of the neighbours' states, so its weight at the Fermi level can be too high.", "These states are calculated without spin–orbit coupling, which would split Ta 5d."], "values": {"filled_shells": {"Ta 5d": {"electrons_per_atom": 3.8, "centre_eV": -3.41, "lower_mark_eV": -5.0, "upper_mark_eV": -0.6}, "Rh 4d": {"electrons_per_atom": 8.4, "centre_eV": -2.82, "lower_mark_eV": -4.5, "upper_mark_eV": -1.3}}, "states_at_the_fermi_level_per_eV_per_atom": 0.82, "mean_states_per_eV_per_atom_in_ranges_from_the_fermi_level": {"−1.5 to 0 eV": 0.67, "−0.3 to 0 eV": 0.68, "0 to 0.3 eV": 0.62, "0 to 1.5 eV": 0.77}, "shares_at_the_fermi_level_percent": {"Ta 5d": 32, "Rh 4d": 31, "Sr 4d": 22, "the rest": 15}, "states_at_the_fermi_level_per_eV_per_atom_of_its_element": {"Sr 4d": 0.71, "Ta 5d": 1.05, "Rh 4d": 0.5}}, "structure": {"cell": {"a": 3.196, "c": 7.633}, "sites": [["Sr", "1a", 0, 0, 0], ["Ta", "1b", 0, 0, 0.5], ["Rh", "2h", 0.5, 0.5, 0.312]], "relaxed_in": "r²SCAN", "starting_structure": "a calculated one from the Alexandria database"}, "ground_state": {"method": "r²SCAN", "program": "our DFT code", "energy_above_hull_meV_per_atom": 97, "magnetic_order": "none"}, "notes_on_the_results": {"notes": ["Within 1.5 eV of the Fermi level the density of states, per eV and atom and averaged over about 0.1 eV, is highest (1.49) at the lower end of that range. Within 1.5 eV of the Fermi level it is lowest (0.33) at −0.45 eV."]}, "run_times": {"this_property": ["Our DFT code, r²SCAN single point with density of states, 2 runs (4 atoms, 605 k-points, 3,969-point k-mesh for the density of states): 17 to 30 s each on 4 vCPUs (Intel Xeon).", "Of these, the runs added for the analysis of the shells (methods run: r²SCAN) used 2.0 vCPU-minutes.", "Of these, the runs added for the analysis of the Fermi level (methods run: r²SCAN) used 68 vCPU-seconds.", "A calculation may also rest on runs that weren't added for it."]}}